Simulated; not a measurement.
{"formula": "Sc7Ru3", "space_group": "C2/m", "property": "Bader charges", "method": {"name": "r²SCAN, with Bader's analysis of the density", "program": "our DFT code", "known_error": "In our tests on over 100 crystals, our DFT code's and VASP's mean charges of an element differed by 0.01 e in the median, and by about 0.3 e at most, in perchlorates, where our DFT code's match a calculation with all the electrons."}, "notes": ["Sites are numbered by element in the order of the structure's list, and are given only where an element's atoms differ by 0.05 e or more.", "A Bader charge is not an oxidation state: in a salt it's usually smaller, and in an alloy it also counts how the atoms share the space.", "Our own script averages the atoms' charges, and gives any maximum of the density on a bond between two like atoms of a non-metal or metalloid to those atoms.", "Electrons between the atoms, as in an electride, count as an atom's unless the density has a maximum there."], "caution": "The crystal's structure or ground state is in some doubt; see the notes after the results.", "structure": {"cell": {"a": 14.801, "b": 4.627, "c": 5.861, "beta": 106.24}, "sites": [["Sc", "2a", 0, 0, 0], ["Sc", "4i", 0.2015, 0, 0.6303], ["Sc", "4i", 0.3665, 0, 0.0874], ["Sc", "4i", 0.4225, 0, 0.633], ["Ru", "2c", 0, 0, 0.5], ["Ru", "4i", 0.1995, 0, 0.1462]], "relaxed_in": "r²SCAN", "starting_structure": "a calculated one from the Open Quantum Materials Database"}, "values": {"mean_charges_e": {"Sc": 1.26, "Ru": -2.78}, "charges_of_unlike_sites_e": {"Sc1": 1.26, "Sc2": 1.39, "Sc3": 1.23, "Sc4": 1.16, "Ru1": -2.99, "Ru2": -2.67}, "mean_basin_volumes_Å3": {"Sc": 12.8, "Ru": 33.2}, "electrons_outside_the_atoms_per_formula_unit": 0.5}, "ground_state": {"method": "r²SCAN", "program": "our DFT code", "energy_above_hull_meV_per_atom": 99, "magnetic_order": "none"}, "notes_on_the_results": {"notes": ["The density has maxima away from the nuclei, whose 0.50 electrons per formula unit belong to no atom.", "The remaining notes are on the crystal's structure and ground state.", "Started from a learned potential's guess instead, DFT relaxes the crystal into another form, with space group C2/m and 19.72 Å³ per atom, which is 21 meV per atom lower, and which the energy above the hull doesn't count."]}, "run_times": {"this_property": ["Our DFT code, r²SCAN single point with Bader charges (10 atoms, 450 k-points): 9 s on 16 vCPUs (AMD EPYC)."]}}